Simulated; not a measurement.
{"property": "adsorption energy", "adsorbate": "CF4", "adsorbate_name": "carbon tetrafluoride", "adsorbate_formula": "CF4", "surface": "α-cristobalite SiO₂(101) with 4.9 single silanols per nm²", "series": ["Adsorption of the fluoromethanes on α-cristobalite SiO₂(101) with 4.9 single silanols per nm², changing the number of F", "Adsorption of the fluorocarbons on α-cristobalite SiO₂(101) with 4.9 single silanols per nm², changing the carbon frame", "Adsorption of CFx on α-cristobalite SiO₂(101) with 4.9 single silanols per nm², changing the number of F", "Adsorption of compounds of C on α-cristobalite SiO₂(101) with 4.9 single silanols per nm², changing the ligands", "Adsorption of the compounds MF4 on α-cristobalite SiO₂(101) with 4.9 single silanols per nm², changing the central atom M", "Adsorption of CF4 on hydroxylated crystalline oxides, changing the oxide", "Adsorption of CF4 on hydroxylated SiO₂, changing its form and face", "Adsorption of CF4 on the metals, nitrides and oxides that meet in selective deposition, changing the surface", "Adsorption of CF4 on α-cristobalite SiO₂(101), changing how the surface is ended"], "definition": "The energy of the slab with one adsorbate, less those of the relaxed clean slab and the free adsorbate, so that a negative one means binding. It has no zero-point, thermal or spin–orbit term.", "method": "Plane-wave PAW DFT, with a dipole correction and Gaussian smearing of 0.01 eV, extrapolated to none. r²SCAN+rVV10 relaxed the slabs at a cutoff of 570 eV with the Γ point. rev-vdW-DF2, RPBE-D3, HSE06-D3 and ωB97M-V are self-consistent single points on those structures, at 510 eV (570 for ωB97M-V). D3 is the dftd3 library's, with zero damping for RPBE and Becke–Johnson damping for HSE06. The free adsorbate is in a box, at Γ. The DFT code's cutoffs are the middle of a smooth edge, and its single points have its search for lower electronic states. The slab's runs have no spin, and that with the adsorbate was tested for a magnetic state.", "slab": "The slab was cut from the bulk crystal, with two sheets of tetrahedra. Its lowest layers are held at the bulk's places, and their cut bonds are capped with H. Its top was annealed with the learned potential PET-MAD-S 1.6, and r²SCAN+rVV10 then chose among several forms. Its cell has 64 O, 32 Si and 16 H, and one adsorbate on one side, which is 0.61 per nm².", "search": "The learned potential PET-MAD with D3 and another learned potential proposed poses from 208 starts and 48 further moves. DFT took a few steps in 10 trials, and went on to relax 4. The search was for the whole molecule, and didn't look for its reactions, whose products may lie much lower. Starts were put in contact, so a barrier may lie between the gas and a structure here.", "known_errors": "Against 14 measured energies of small molecules on hydroxylated silica, r²SCAN+rVV10 failed our check. It missed them by 0.51 eV on average (95% of their mean), mostly binding too strongly, and changes between like cases by 0.30 eV (326%). The other methods' errors in the energies were 83% in rev-vdW-DF2, 78% in RPBE-D3, 101% in HSE06-D3 and 93% in ωB97M-V. All but one of those cases set a powder against the best site of a small patch of glass, which has deep hollows and strained Si. They leave out additions across a Si–O bond, by a rule made after the first results. On quartz, the one crystal, r²SCAN+rVV10's error was 5%. None of those adsorbates had F. In 76 adsorptions of molecules on silicon and, less often, its oxide and nitride, mostly weak ones, the mean differences from our values corrected to CCSD(T) were 8% (0.05 eV) for r²SCAN+rVV10, 10% for rev-vdW-DF2, 12% for ωB97M-V, 15% for RPBE-D3 and 17% for HSE06-D3. In 70 random cases, two searches that were at least as thorough as this one differed by over 0.05 eV in five (by up to 1.2 eV, or about 50%), and in a sixth only one of them found a minimum with the molecule whole. So a lower structure is missed in a few per cent or more. In 25 cases, 1.3 to 2 times the area moved the energy by 0.02 eV on average (1%), and 0.19 at most. In 27 cases on nine crystalline faces, a slab half as thick again moved it by 0.01 eV on average (1%) and 0.08 at most, but on rutile TiO₂(110) the thickness moved it by up to 0.3 eV (12%).", "adsorption_energy_eV": {"r²SCAN+rVV10": -0.25, "rev-vdW-DF2": -0.17, "RPBE-D3": -0.12, "HSE06-D3": -0.17, "ωB97M-V": -0.23}, "agreement": "The 5 functionals agree on the sign. They span 0.13 eV, or 52% of r²SCAN+rVV10's value.", "in_r²SCAN+rVV10": {"geometry": {"about": "A bond here is a distance within 0.4 Å of the sum of two covalent radii, or 0.3 Å with H.", "binding": "No atom of it is within bonding distance of the surface, and it has no ordinary hydrogen bond.", "pair_that_comes_nearest_to_a_bond_ang": {"adsorbate F to surface Si": 3.3}, "height_of_its_lowest_F_over_the_outermost_O_ang": 0.66, "its_most_changed_bonds_free_and_adsorbed_ang": {"C–F": [[1.324, 1.325], [1.324, 1.325], [1.324, 1.324], [1.324, 1.324]]}, "largest_move_in_the_slab_but_for_H_ang": {"O": 0.03}, "shortest_distance_to_its_periodic_images_ang": 10.74}, "parts_of_the_energy_eV": {"straining_the_slab": 0.0, "straining_the_adsorbate": 0.0, "joining_the_two_in_those_shapes": -0.25}, "rVV10's_term_within_the_whole_eV": -0.16, "bader_charges_e": {"net_on_the_adsorbate's_atoms": -0.02}, "dipole_of_the_free_adsorbate_debye": 0.0, "shift_of_the_vacuum_level_on_adsorption_eV": -0.01, "vibrations": {"about": "Harmonic and unscaled. The slab is fixed. Modes against the surface are rough, and those under 100 cm⁻¹ aren't listed.", "free_per_cm": [1242, 1238, 1238, 901, 623, 623, 623, 429, 429], "adsorbed_per_cm": [1234, 1229, 1228, 900, 624, 621, 619, 432, 428], "change_of_zero_point_energy_on_adsorption_eV": 0.01}, "structure": {"about": "In Å, from the slab's nearest atom, with z along the outward normal.", "cell_ang": [[12.857, 0.0, 0.0], [-2.052, 12.692, 0.0], [0.0, 0.0, 25.0]], "adsorbate": ["C -0.68 -0.36 3.58", "F -1.79 -0.80 4.16", "F 0.26 -0.21 4.50", "F -0.28 -1.24 2.68", "F -0.93 0.80 3.00"], "nearest_atoms_of_the_slab": ["O 0.00 0.00 0.00", "O -2.53 -0.18 0.69", "O 1.78 1.04 1.71", "O -1.36 2.17 0.11", "O 1.19 -3.35 0.70", "Si -1.47 0.60 -0.25", "H -3.73 -2.74 2.22", "O -4.15 -1.90 2.03", "Si 1.55 0.38 0.24", "O -1.40 -3.48 0.26", "H -1.04 4.17 2.06", "H 2.69 1.00 2.04", "O 2.37 -1.00 0.11", "Si -0.08 -4.34 0.61", "O -1.95 4.22 1.72", "O -0.43 -5.07 2.03", "H 1.66 3.59 2.21"]}}, "orbital_levels_from_the_vacuum_eV": {"about": "A thin slab's edges differ from a thick crystal's, and may be those of either face. An empty level within 1.2 eV of the vacuum is left out.", "r²SCAN+rVV10": {"clean_slab_over_the_whole_zone": {"highest_filled": -8.31, "lowest_empty": -1.59}, "free_adsorbate": {"highest_filled": -10.92}, "with_the_adsorbate_on_the_mesh": {"highest_filled": -8.29, "lowest_empty": -1.57, "shares_of_those_on_the_adsorbate": [0.0, 0.03]}}, "HSE06": {"clean_slab_over_the_whole_zone": {"highest_filled": -9.17, "lowest_empty": -1.4}, "free_adsorbate": {"highest_filled": -12.25}, "with_the_adsorbate_on_the_mesh": {"highest_filled": -9.16, "lowest_empty": -1.39, "shares_of_those_on_the_adsorbate": [0.0, 0.05]}}}, "runs_below": "They are those on the slab with its adsorbate, and any that ran out of memory. The references' had like inputs, and are left out with their warnings. The first steps were stopped after six on purpose, which the DFT code can call a failure.", "run_times": ["relaxations with a learned potential, and not DFT (117 atoms): 18 s on one shared H100.", "search for poses with the learned potential PET-MAD-S 1.6.0 and D3 (117 atoms): 1,233 s on 16 vCPUs (AMD EPYC).", "r²SCAN+rVV10 first steps from several poses in the DFT code, 3 runs (117 atoms): 212 to 319 s each on 8 vCPUs (AMD EPYC).", "r²SCAN+rVV10 relaxation, 4 runs (117 atoms): 32 to 322 s each on 8 vCPUs (AMD EPYC).", "r²SCAN+rVV10 forces at displaced structures, for vibrations, in the DFT code (117 atoms): 992 s on 8 vCPUs (AMD EPYC).", "r²SCAN+rVV10 single point, 2 runs (117 atoms): 112 to 202 s each on 8 vCPUs (AMD EPYC).", "rev-vdW-DF2 and RPBE single points (117 atoms): 59 s on 8 vCPUs (AMD EPYC).", "HSE06 single point (117 atoms): 14 s on one H100.", "ωB97M-V single point (117 atoms): 17 s on one H200."]}